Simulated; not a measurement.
{"formula": "Sc5AsS4", "space_group": "Immm", "property": "surface energy and work function", "of": {"face": "(0 0 1)", "termination": "half a plane of ScAs, with ScS at 1.89 Å beneath it as cut"}, "method": {"name": "r²SCAN on a slab", "program": "dft", "known_error": "In our r²SCAN tests, work functions were 0.2 eV too low on average and up to 0.7 (37 faces of 16 crystals), and five elements' mean surface energies within 21% of measurement; compounds' are untested."}, "notes": ["The surface stress is rough: in our test on one face of a metal, it went from 0.8 to 1.9 N/m with the mesh and the thickness.", "The cut leaves half of one plane on each side, and a face that ends in a whole plane can have very different values.", "The cut breaks 10.2 Sc–As (2.67 Å) and 10.2 Sc–S (2.65 Å) bonds per nm², for the two new faces together.", "The slab is bare and stoichiometric. A learned potential (PET-OMat) chose its cut and starting positions, from which r²SCAN relaxed it. A reconstruction may have been missed, and no other thickness was tried."], "values": {"surface_energy_J_per_m2": 1.01, "work_function_eV": 3.71, "tensile_surface_stress_averaged_over_directions_N_per_m": 1.5, "outer_atoms_move_out_from_slab_middle_A": {"Sc": -0.34, "As": 0.13}}, "structure": {"cell": {"a": 3.726, "b": 5.267, "c": 18.601}, "sites": [["Sc", "2a", 0, 0, 0], ["Sc", "4i", 0, 0, 0.2004], ["Sc", "4i", 0, 0, 0.3975], ["As", "2d", 0.5, 0, 0.5], ["S", "4j", 0.5, 0, 0.1011], ["S", "4j", 0.5, 0, 0.2984]], "relaxed_in": "r²SCAN", "starting_structure": "a calculated one from the Alexandria database", "slab": {"atoms": 40, "thickness_A": 18.6, "surface_cell": {"a": 5.27, "b": 7.45, "gamma": 90.0}}}, "ground_state": {"method": "r²SCAN", "program": "dft", "energy_above_hull_meV_per_atom": 13, "magnetic_order": "none"}, "notes_on_the_results": {"notes": ["Another cut of this face gives 1.01 J/m², as the mean of its two sides.", "Another cut of this face gives 1.02 J/m², as the mean of its two sides."]}, "run_times": {"this_property": ["The learned potential PET-OMat, first guess at the structure, which DFT may not use (10 atoms): 13 s on 4 vCPUs (AMD EPYC).", "The learned potential PET-OMat, screening and relaxations of candidate slabs, 3 runs (at most 112 atoms): from 24 s (1 face) to 99 s (14 faces) on 16 vCPUs (Intel Xeon), summing to 2.6 min.", "r²SCAN relaxation in a fixed cell, 6 runs (cell with vacuum): from 30 s (40 atoms, 35 k-points, 6 steps) to 95 s (60 atoms, 20 k-points, 6 steps) on 16 vCPUs (AMD EPYC), summing to 5.3 min.", "r²SCAN single point, 10 runs: from 19 s (10 atoms, 1,375 k-points) to 1.8 min (60 atoms, 48 k-points, cell with vacuum) on 16 vCPUs (AMD EPYC), summing to 9.8 min.", "Together these used 4.7 vCPU-hours.", "These runs were for 6 cuts of its faces together."]}}